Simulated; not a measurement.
{"formula": "AuIn4", "space_group": "Ccce", "property": "plasma frequency and Fermi velocity", "method": {"name": "r²SCAN", "program": "The DFT code and BoltzTraP2 26.3.1", "known_error": "In our tests on 28 metals, its plasma frequencies missed the measured ones by 13% in the median and were mostly too high, most of all in the magnets Fe and FeSn, at 1.7 and 2.6 times the measured."}, "notes": ["BoltzTraP2 interpolated the bands from 372 irreducible k-points. The sums over the Fermi surface are at 300 K, without spin–orbit coupling. The plasma frequency is Drude's, unscreened. All electrons are taken to have one mean free path λ, which isn't calculated. Correlations that make electrons heavier are left out."], "structure": {"origin_choice": 2, "cell": {"a": 6.347, "b": 12.293, "c": 6.37}, "sites": [["Au", "4a", 0, 0.25, 0.25], ["In", "16i", 0.179, 0.1165, 0.5714]], "relaxed_in": "r²SCAN", "starting_structure": "a calculated one from the Alexandria database"}, "values": {"plasma_frequency_eV": 6.32, "rms_fermi_velocity_1e5_m_per_s": 10.0, "resistivity_times_mean_free_path_1e-16_ohm_m2": 13.2, "lowest_plasma_frequency_eV": 5.73, "highest_plasma_frequency_eV": 6.78, "resistivity_times_mean_free_path_along_best_axis_1e-16_ohm_m2": 12.1, "resistivity_times_mean_free_path_along_worst_axis_1e-16_ohm_m2": 15.7}, "ground_state": {"method": "r²SCAN", "program": "dft", "energy_above_hull_meV_per_atom": 32, "magnetic_order": "none"}, "notes_on_the_results": {"notes": ["The plasma frequency is 6.78 eV along a, 6.41 along c and 5.73 along b, with a root mean square of 6.32. On their own k-mesh, these sums have 0.38 states per eV and atom at the Fermi level.", "The resistivity times λ is 12.1 × 10⁻¹⁶ Ω m² along a, 12.4 along c and 15.7 along b, with a harmonic mean of 13.2."]}, "run_times": {"this_property": ["r²SCAN single point with band energies, 5 runs (10 atoms, 200 k-points): from 9 s (bands at 62 k-points) to 21 s (bands at 320 k-points) on 16 vCPUs, summing to 88 s.", "BoltzTraP2, band interpolation and Boltzmann transport, 3 runs (10 atoms, 8 bands): from 14 s (62 irreducible k-points) to 16 s (372 irreducible k-points) on 4 vCPUs (Intel Xeon), summing to 44 s.", "Together these used 26 vCPU-minutes."]}}